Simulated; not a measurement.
{"formula": "C6H18N4O6", "space_group": "P2_1/c", "property": "relaxed structure and formation energy", "method": {"name": "r²SCAN+rVV10", "program": "dft", "known_error": "On molecular and organic crystals with hydrogen in our tests, none with a Hubbard U, it put 14 formation energies 0.1 eV per atom below their measured enthalpies, and made volumes 5% too small, on average. Its competing phases and elements may have used any of our builds. Put on one zero, their energies agreed within 0.13 meV per atom in nine of ten, but about one magnetic run in fifty ended in another state."}, "notes": ["DFT took every step of the relaxation. No distortion of lower symmetry was looked for, except any that an order of spins or orbitals brings, so the crystal may be unstable against one.", "The hull is built from a list of measured and predicted phases of these elements, in the same method. Most of those were relaxed by a learned potential and then loosely by DFT, which in a few left the potential's cell as it was.", "The formation energy leaves out zero-point energy, which matters with so much hydrogen, and in our tests those of compounds rich in N–H bonds lay 0.06 to 0.19 eV per atom below their measured enthalpies.", "The cohesive energy is relative to free atoms, and not to free molecules.", "An organic compound can lie far above the hull and still keep, since its bonds change only over high barriers.", "The groups are judged by their atoms' distances, and leave out bonds to metals.", "A label such as C1 counts that element's sites, in the structure's order.", "The formation energy is relative to graphite, H₂ molecules, O₂ molecules and N₂ molecules.", "Our list of phases has no other structure of this formula, so none was compared.", "In a crystal of molecules, the gap in r²SCAN+rVV10 was typically 35 to 45% narrower than by G₀W₀ in our tests."], "caution": "Some of these results are doubtful; see the notes after them.", "values": {"formation_energy_eV_per_atom": -0.347, "energy_above_hull_meV_per_atom": 338, "cohesive_energy_eV_per_atom": 4.01, "band_gap_eV": 4.16, "gap_is_direct": false, "least_direct_gap_eV": 4.17, "density_g_per_cm3": 1.47, "volume_Å3_per_atom": 8.07, "magnetic_order": "none", "covalent_groups_of_non_metals_per_formula_unit": {"C6H18N2": 1, "NO3": 2}, "dimensions_of_bonding": 0, "is_polar": false, "nearest_neighbours_Å": {"H–N": 1.03, "C–H": 1.09, "O–N": 1.25}, "neighbours": {"C1 and C3": "2 H at 1.09 to 1.10 Å (105 to 106° apart) and 2 C at 1.52 to 1.53 Å (C–C–C 113 to 115°)", "C2": "2 H at 1.09 Å (108° apart), 1 N at 1.49 Å and 1 C at 1.52 Å (N–C–C 111°)", "H1, H5 and H6": "1 N at 1.03 to 1.04 Å, facing 1 O at 1.83 to 1.87 Å (N–H···O 162 to 176°)", "H2, H3, H4, H7, H8 and H9": "1 C at 1.09 to 1.10 Å", "O1, O2 and O3": "1 N at 1.25 to 1.26 Å", "N1": "3 H (2 at 1.03 and 1 at 1.04 Å) and 1 C at 1.49 Å", "N2": "3 O (2 at 1.25 and 1 at 1.26 Å)"}, "lowest_mixture_of_other_formulas": [{"formula": "(NH4)2CO3·H2O", "space_group": "Pnma", "share_of_atoms": 0.5, "formation_energy_eV_per_atom": -0.855, "structure_is_from": "OQMD"}, {"formula": "NH3·H2O", "space_group": "Pbca", "share_of_atoms": 0.206, "formation_energy_eV_per_atom": -0.675}, {"formula": "NH4CH2O2N", "space_group": "Ibam", "share_of_atoms": 0.162, "formation_energy_eV_per_atom": -0.731, "structure_is_from": "the Materials Project"}, {"formula": "C", "share_of_atoms": 0.132}], "energy_above_that_mixture_meV_per_atom": 338}, "measured": ["Measured at 295 K: a = 6.295 Å, b = 11.678 Å, c = 10.025 Å and β = 126.00° (Acta Crystallographica E, 2009; COD 2221665). The relaxed volume is 8.0% smaller. In the measured cell, the relaxed fractional coordinates put the farthest atom 0.53 Å from its measured place.", "Measured: volume 8.77 Å³/atom (295 K, diffraction)."], "structure": {"cell": {"a": 5.848, "b": 11.282, "c": 10.137, "beta": 124.9}, "sites": [["C", "4e", 0.121, 0.0149, 0.494], ["C", "4e", 0.1529, 0.4996, 0.3144], ["C", "4e", 0.0944, 0.5417, 0.8488], ["H", "4e", 0.0456, 0.146, 0.166], ["H", "4e", 0.1426, 0.1115, 0.4929], ["H", "4e", 0.1624, 0.049, 0.9104], ["H", "4e", 0.0731, 0.6375, 0.8532], ["H", "4e", 0.134, 0.6792, 0.2551], ["H", "4e", 0.3035, 0.6575, 0.4494], ["H", "4e", 0.3495, 0.0133, 0.8274], ["H", "4e", 0.3163, -0.016, 0.6021], ["H", "4e", 0.2854, -0.0274, 0.3551], ["O", "4e", 0.2521, 0.7295, 0.6532], ["O", "4e", 0.3764, 0.1665, 0.1807], ["O", "4e", 0.4136, 0.2412, 0.8801], ["N", "4e", 0.1332, 0.6282, 0.3395], ["N", "4e", 0.5126, 0.232, 0.3021]], "relaxed_in": "r²SCAN+rVV10", "before_relaxation": {"source": "a measured one from the Crystallography Open Database", "space_group": "P2_1/c", "cell": {"a": 6.295, "b": 11.678, "c": 10.025, "beta": 126}, "sites": [["C", "4e", 0.1072, 0.0265, 0.4977], ["C", "4e", 0.1119, 0.5137, 0.3155], ["C", "4e", 0.1157, 0.5171, 0.8573], ["H", "4e", 0.0278, 0.1667, 0.1928], ["H", "4e", 0.0829, 0.1088, 0.4874], ["H", "4e", 0.0914, 0.0243, 0.8934], ["H", "4e", 0.1293, 0.5999, 0.8649], ["H", "4e", 0.1849, 0.673, 0.2893], ["H", "4e", 0.2426, 0.6539, 0.4508], ["H", "4e", 0.2737, 0.0134, 0.8351], ["H", "4e", 0.2753, 0.011, 0.6016], ["H", "4e", 0.2749, 0.0117, 0.3749], ["O", "4e", 0.2981, 0.7272, 0.6748], ["O", "4e", 0.3762, 0.1592, 0.166], ["O", "4e", 0.3775, 0.2352, 0.8411], ["N", "4e", 0.1297, 0.6394, 0.3435], ["N", "4e", 0.4834, 0.2321, 0.2759]]}}, "notes_on_the_results": {"notes": ["Its volume ends 8% smaller and its cell's a ends 7% shorter than in the measured structure from which it began. The calculation leaves out thermal and zero-point expansion.", "The strongest bonds, judged by their lengths, form separate C₆H₁₈N₂ and NO₃ groups, and the shortest contact between those is H–O at 1.83 Å. Between atoms other than H it is O–N at 2.85 Å.", "Started from a learned potential's guess instead, DFT ends with 68 of the 68 atoms over 0.15 Å from the places that are given, by up to 0.69 Å for H, in a cell that is strained by up to 10%. That is 45 meV higher for all 68 atoms together, though on another k-mesh.", "No moments survive from a start with parallel spins.", "The band gap is indirect, from a point near k = (0.22, 0, −0.16) to Γ. At their nearest, the two edges' k-points lie 0.24 Å⁻¹ apart. The least direct gap lies at Γ. Here k is in the reciprocal axes of the conventional cell."]}, "run_times": {"relaxation_and_ground_state": ["The learned potential PET-MAD, first guess at the structure, which DFT may not use (68 atoms): 42 s on 4 vCPUs (AMD EPYC).", "r²SCAN+rVV10 single point, 2 runs (68 atoms, 18 k-points, spin-polarised): 12 to 17 s each on 16 vCPUs (AMD EPYC).", "r²SCAN+rVV10 relaxation, 6 runs (68 atoms): from 9 s (12 k-points, 2 steps) to 27 s (18 k-points, 12 steps) on 16 vCPUs (AMD EPYC), summing to 1.9 min.", "r²SCAN+rVV10 single point with band energies, 2 runs (68 atoms, 16 k-points): 10 s (bands at 15 k-points) and 22 s (bands at 57 k-points) on 16 vCPUs (AMD EPYC).", "Together these used 50 vCPU-minutes."]}}